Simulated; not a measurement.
{"formula": "InGaBi", "space_group": "P2_1/m", "property": "Bader charges", "method": {"name": "r²SCAN+rVV10, with Bader's analysis of the density", "program": "our DFT code", "known_error": "In our tests on over 100 crystals, our DFT code's and VASP's mean charges of an element differed by 0.01 e in the median, and by about 0.3 e at most, in perchlorates, where our DFT code's match a calculation with all the electrons."}, "notes": ["A Bader charge is not an oxidation state: in a salt it's usually smaller, and in an alloy it also counts how the atoms share the space.", "Our own script averages the atoms' charges, and gives any maximum of the density on a bond between two like atoms of a non-metal or metalloid to those atoms.", "Electrons between the atoms, as in an electride, count as an atom's unless the density has a maximum there.", "The values leave out spin–orbit coupling."], "caution": "The crystal's structure or ground state is in some doubt; see the notes after the results.", "values": {"mean_charges_e": {"In": 0.22, "Ga": 0.01, "Bi": -0.22}, "mean_basin_volumes_Å3": {"In": 25.5, "Ga": 20.7, "Bi": 31.5}}, "structure": {"cell": {"a": 4.311, "b": 5.485, "c": 6.782, "beta": 104.28}, "sites": [["In", "2e", 0.1497, 0.25, 0.1104], ["Ga", "2e", 0.8281, 0.25, 0.4273], ["Bi", "2e", 0.4573, 0.25, 0.7288]], "relaxed_in": "r²SCAN+rVV10", "starting_structure": "a calculated one from the Alexandria database"}, "ground_state": {"method": "r²SCAN+rVV10", "program": "our DFT code", "energy_above_hull_meV_per_atom": 83, "magnetic_order": "none"}, "notes_on_the_results": {"notes": ["The remaining notes are on the crystal's structure and ground state.", "The crystal's relaxation moved far from the starting structure."]}, "run_times": {"this_property": ["Our DFT code, r²SCAN+rVV10 single point with Bader charges (6 atoms, 588 k-points): 11 s on 16 vCPUs (AMD EPYC)."]}}